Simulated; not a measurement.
{"formula": "Hf3GaCN", "space_group": "P-3m1", "property": "plasma frequency and Fermi velocity", "method": {"name": "r²SCAN", "program": "The DFT code and BoltzTraP2 26.3.1", "known_error": "In our tests on 28 metals, its plasma frequencies missed the measured ones by 13% in the median and were mostly too high, most of all in the magnets Fe and FeSn, at 1.7 and 2.6 times the measured."}, "notes": ["BoltzTraP2 interpolated the bands from 355 irreducible k-points. The sums over the Fermi surface are at 300 K, without spin–orbit coupling. The plasma frequency is Drude's, unscreened. All electrons are taken to have one mean free path λ, which isn't calculated. Correlations that make electrons heavier are left out."], "structure": {"cell": {"a": 3.253, "c": 19.041}, "sites": [["Hf", "1a", 0, 0, 0], ["Hf", "1b", 0, 0, 0.5], ["Hf", "2d", "1/3", "2/3", 0.1339], ["Hf", "2d", "1/3", "2/3", 0.365], ["Ga", "2c", 0, 0, 0.2478], ["C", "2d", "1/3", "2/3", 0.573], ["N", "2d", "1/3", "2/3", 0.933]], "relaxed_in": "r²SCAN", "starting_structure": "a calculated one from the Open Quantum Materials Database"}, "values": {"plasma_frequency_eV": 3.16, "rms_fermi_velocity_1e5_m_per_s": 4.38, "resistivity_times_mean_free_path_1e-16_ohm_m2": 22.9, "lowest_plasma_frequency_eV": 1.79, "highest_plasma_frequency_eV": 3.66, "resistivity_times_mean_free_path_along_best_axis_1e-16_ohm_m2": 17.4, "resistivity_times_mean_free_path_along_worst_axis_1e-16_ohm_m2": 62.9}, "ground_state": {"method": "r²SCAN", "program": "dft", "energy_above_hull_meV_per_atom": 66, "magnetic_order": "none"}, "notes_on_the_results": {"notes": ["The plasma frequency is 3.66 eV in the ab plane and 1.79 along c, with a root mean square of 3.16. On their own k-mesh, these sums have 0.29 states per eV and atom at the Fermi level.", "The resistivity times λ is 17.4 × 10⁻¹⁶ Ω m² in the ab plane and 62.9 along c, with a harmonic mean of 22.9."]}, "run_times": {"this_property": ["r²SCAN single point with band energies (12 atoms, 288 k-points, bands at 54 k-points): 28 s on 4 vCPUs (AMD EPYC).", "r²SCAN single point with band energies, 4 runs (12 atoms, 288 k-points): from 13 s (bands at 165 k-points) to 23 s (bands at 320 k-points) on 16 vCPUs, summing to 71 s.", "BoltzTraP2, band interpolation and Boltzmann transport, 3 runs (12 atoms, 6 bands): from 5 s (54 irreducible k-points) to 7 s (355 irreducible k-points) on 4 vCPUs (AMD EPYC), summing to 17 s.", "Together these used 22 vCPU-minutes."]}}